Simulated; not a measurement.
{"formula": "Na2PtF6", "space_group": "P4_2/mnm", "property": "Bader charges", "method": {"name": "r²SCAN, with Bader's analysis of the density", "program": "our DFT code", "known_error": "In our tests on over 100 crystals, our DFT code's and VASP's mean charges of an element differed by 0.01 e in the median, and by about 0.3 e at most, in perchlorates, where our DFT code's match a calculation with all the electrons."}, "notes": ["A Bader charge is not an oxidation state: in a salt it's usually smaller, and in an alloy it also counts how the atoms share the space.", "Our own script averages the atoms' charges, and gives any maximum of the density on a bond between two like atoms of a non-metal or metalloid to those atoms.", "The values leave out spin–orbit coupling.", "The remaining notes are on the crystal's structure and ground state.", "In our tests on compounds of Rh, Ir, Pd, Pt or Au with oxygen or a halogen, the gap in r²SCAN was typically 30 to 50% narrower than HSE06's, which may itself be too wide.", "With spin–orbit coupling a gap in r²SCAN is usually too narrow, so it needn't be nearer the real one than the gap without."], "structure": {"cell": {"a": 4.991, "c": 10.036}, "sites": [["Na", "4e", 0, 0, 0.3358], ["Pt", "2a", 0, 0, 0], ["F", "4f", 0.2756, 0.2756, 0], ["F", "8j", 0.3168, 0.3168, 0.3551]], "relaxed_in": "r²SCAN", "starting_structure": "a calculated one from the Alexandria database"}, "values": {"mean_charges_e": {"Na": 0.91, "Pt": 2.05, "F": -0.65}, "mean_basin_volumes_Å3": {"Na": 8.2, "Pt": 12.4, "F": 16.0}}, "ground_state": {"method": "r²SCAN", "program": "our DFT code", "energy_above_hull_meV_per_atom": 0, "magnetic_order": "none"}, "run_times": {"this_property": ["Our DFT code, r²SCAN single point with Bader charges (18 atoms, 144 k-points): 18 s on 4 vCPUs (Intel Xeon)."]}}